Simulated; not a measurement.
{"formula": "ZnMoF5", "space_group": "C2/c", "property": "magnetic ground state among collinear orders", "method": {"name": "r²SCAN+U (U = 2.7 eV on Mo)", "program": "dft", "known_error": "On oxides and halides with a U in our tests, it told rightly whether a magnet has a net moment or is an antiferromagnet in 158 of 184, missed measured ordered moments by 0.3 μB on average, and gave an order to 10 of 11 that really have none. Its competing phases and elements may have used any of our builds. Put on one zero, their energies agreed within 0.13 meV per atom in nine of ten, but about one magnetic run in fifty ended in another state."}, "notes": ["The moments are spins alone, and a site's is that within a sphere whose radius is about 0.4 of its atom's shortest bond. That holds only a third to three quarters of a 4d or 5d ion's spin.", "A label such as F3 counts that element's sites, in the structure's order.", "The gap in r²SCAN+U may be too narrow, but a U on Mo or W can also open a gap in a crystal that is really a metal."], "caution": "Some of these results are doubtful; see the notes after them.", "structure": {"cell": {"a": 8.568, "b": 6.447, "c": 7.668, "beta": 115.16}, "sites": [["Zn", "4e", 0, 0.5156, 0.25], ["Mo", "4a", 0, 0, 0], ["F", "4e", 0, 0.8724, 0.25], ["F", "8f", 0.0311, 0.308, 0.455], ["F", "8f", 0.2424, 0.4383, 0.8503]], "relaxed_in": "r²SCAN+U (U = 2.7 eV on Mo)", "starting_structure": "a calculated one from the Alexandria database"}, "values": {"magnetic_order": "antiferromagnetic", "kind_of_order_is_decided_in_this_method": false, "net_moment_μB_per_formula_unit": 0.0, "site_moments_μB": {"Mo": [1.73, -1.73], "F3": [0.03, -0.03]}, "list_of_orders": [{"order": "spins opposed in all of the Mo–Mo pairs at 3.83 Å and all at 5.36 Å", "energy_meV_per_magnetic_atom": -0.4}, {"order": "the ground state's order (spins opposed in all of the Mo–Mo pairs at 3.83 Å and none at 5.36 Å)", "energy_meV_per_magnetic_atom": -0.3}, {"order": "spins opposed in all of the Mo–Mo pairs at 3.83 Å and half at 5.36 Å", "energy_meV_per_magnetic_atom": -0.3}, {"order": "spins opposed in half of the Mo–Mo pairs at 3.83 Å and none at 5.36 Å", "energy_meV_per_magnetic_atom": -0.2}, {"order": "parallel spins", "energy_meV_per_magnetic_atom": 0}]}, "ground_state": {"method": "r²SCAN+U", "program": "dft", "energy_above_hull_meV_per_atom": 64}, "notes_on_the_results": {"notes": ["By their coarse meshes of k-points, the list's energies can be several meV off.", "The lowest orders that were compared lie within 1 meV per magnetic atom of each other, so in this method the crystal would order only below about 10 K, if at all, unless other pairs of spins couple more strongly.", "In a separate calculation of its elastic constants at 0 K, a strain lowered the structure's energy, so it came out mechanically unstable. These values are for it undistorted.", "The crystal's relaxation moved far from the starting structure.", "The magnetic order is undecided, since the lowest states are too close to rank with confidence. One of them has a net moment of 3.0 μB per formula unit, and the values are for another. Spins are opposed in all of the Mo–Mo pairs at 3.83 Å and in none at 5.36 Å. The spins form alternating (001) layers, 3.5 Å apart.", "This is the lowest state found from 14 collinear starts. The list's distances and energies, per Mo, are from rougher runs with fewer k-points, on the structure relaxed from parallel spins. With the full k-points, and relaxed only where that promised a gain, this state lies 0.3 meV per Mo below parallel spins. Relaxing this order promised next to no gain, so its structure is the one to which the parallel start relaxed. The order that is lowest in the list has no final run to set against this one, so the pattern of the opposed spins is in doubt. The gap depends on the order: in r²SCAN+U and on the same k-points, another state, with a net moment of 3.0 μB per formula unit, has a gap that is 0.32 eV narrower. The list leaves out further states, from +0.2 up."]}}